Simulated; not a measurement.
{"formula": "IrSiS", "space_group": "P2_1/c", "property": "point defect", "of": {"defect": "Cl on S's site"}, "method": {"name": "r²SCAN supercell at one k-point, searched from several starting structures in PBEsol, corrected for its size, and set against HSE06's band edges", "program": "VASP 6.6.1, with our DFT code for the band edges and the permittivity, and pydefect 0.10.1 for the correction"}, "notes": ["Charges from +1 to −1 were calculated, in a supercell of 72 atoms whose images lie 11.2 Å apart. There, at one mean-value k-point, away from Γ, VASP relaxed ten defect structures with PBEsol, and then, with r²SCAN, the best at each charge that the defect held. A relaxation stops, often at its first step in the second functional, once it is predicted to gain under 4 meV more in the first or 8 meV in the second, and that gain is counted. One that runs out of steps may have up to 50 meV left. The size correction (after Kumagai and Oba) uses a static permittivity of 15.9 to 17.2 by axis.", "Cl₂ is taken as no richer than at 1000 K and 1 bar, and all else is at 0 K.", "Only the nearest neighbours are listed, so longer bonds may be left out.", "The remaining notes are on the crystal's structure and ground state.", "The gap in r²SCAN is typically 20 to 30% too narrow, by our tests."], "caution": "Some of these results are doubtful; see the notes after them.", "values": {"host_band_gap_eV": 1.81, "stable_charges": [1, 0], "further_charges_may_be_stable": true, "transition_levels": [{"charges": "+1/0", "above_valence_band_eV": 1.78, "below_conduction_band_eV": 0.04, "kind": "shallow donor"}], "formation_energy_with_fermi_level_at_valence_band_top_eV": {"+1": 0.92, "0": 2.69}, "formation_energy_with_fermi_level_in_mid_gap_eV": 1.82, "growth_for_these_energies": {"favours_the_defect": "most", "chemical_potentials_from_elements_at_0_K_eV": {"Cl": -1.56, "S": -0.7}, "in_equilibrium_with": ["solid Ir₃Si₂ (structure by analogy)", "solid SiCl₄ from the Materials Project", "solid IrSi from the Materials Project"]}}, "structure": {"cell": {"a": 5.861, "b": 5.896, "c": 5.954, "beta": 111.6}, "sites": [["Ir", "4e", 0.2283, 0.005, 0.2079], ["Si", "4e", 0.1606, 0.1304, 0.8164], ["S", "4e", 0.3392, 0.6126, 0.1355]], "relaxed_in": "r²SCAN", "starting_structure": "a guess, made by putting other elements into another crystal's structure, and relaxing or resizing it with learned potentials"}, "ground_state": {"method": "r²SCAN", "program": "our DFT code", "energy_above_hull_meV_per_atom": 0, "magnetic_order": "none"}, "notes_on_the_results": {"notes": ["Aligned by the mean electrostatic potential, HSE06's valence-band top lies 0.35 eV below r²SCAN's, and its conduction-band bottom 0.18 eV above r²SCAN's, whose gap is 1.28 eV with the supercell's settings. These values leave out spin–orbit coupling, which narrows the ground state's gap by 0.08 eV. Unless it is said below, a deep level stays put while those edges move, so its depth changes by that edge's shift.", "The level (+1/0) is shallow: no deeper state of its electron was found by a search that began in PBEsol, and a hydrogen-like model with a calculated band mass of 0.71 free-electron masses binds it by roughly 0.035 eV.", "At a charge of +1, it has 1 Si at 2.38 Å and 3 Ir at 2.51 to 2.59 Å, where S had 1 Si at 2.27 Å and 3 Ir at 2.44 to 2.48 Å.", "This method can miss carriers that trap themselves on low-spin Co in its oxides, so it may miss one on Ir here, and a shallow level may in truth be deep. At a charge of −1 the extra electrons spread widely from each of the search's usual starting structures that settled in PBEsol, whose conduction band lies too low. So four distorted starting structures were relaxed again at a k-point where that band lies 0.29 eV higher. The lowest structure that kept those electrons localised gave no such state back at the usual k-point, with its atoms held. A DX centre isn't ruled out.", "With the Fermi level at the valence-band top, the formation energy is 4.50 eV at a charge of −1. By these runs that charge is never stable, and in a larger cell the defect may not keep it."], "on_the_method": {"known_error": "Twenty donors' levels were 0.15 eV from measured ones on average, but the seven deeper than 0.1 eV were 0.4 off and the worst 1.4; formation energies were 0.5 eV off for Schottky and Frenkel pairs, nearly all in halides, and a like calculation of neutral oxygen vacancies was 0.8 eV off."}}, "run_times": {"this_property": ["Our DFT code, r²SCAN single point (12 atoms, 48 k-points): 5 s on 4 vCPUs (AMD EPYC).", "Our DFT code, HSE06 single point with band energies (12 atoms, 80 k-points, bands at 7 k-points): 2.7 min on 16 vCPUs (Intel Xeon).", "Our DFT code, r²SCAN single point with band energies (12 atoms, 96 k-points, bands at 4 k-points): 16 s on 4 vCPUs (Intel Xeon).", "Our DFT code, r²SCAN DFPT Γ-point phonons, permittivity and Born charges with their ground state (12 atoms, 128 k-points, further k-points of its own for the field's response): 1.7 min on 16 vCPUs (AMD EPYC).", "pydefect, finite-size charge corrections, 11 runs: 2 to 3 s each on 4 vCPUs (AMD EPYC), summing to 25 s.", "Its runs, timed or not, include those on the perfect crystal, and any on an element, but not those behind its hull of competing phases."]}}